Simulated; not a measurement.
{"formula": "Pt5Si", "space_group": "C2/m", "property": "optical response and colour of a metal", "method": {"name": "r²SCAN", "program": "dft", "known_error": "In our tests on 21 metals, its reflectance near 633 nm missed the measured one by 4 percentage points in the median, but by 19 to 28 in copper, TiN and AuAl₂, and in an earlier test by 38 in VN."}, "notes": ["The spectrum is that of independent particles, without local fields or spin–orbit coupling. The free electrons' damping isn't calculated, but taken as 0.1 eV. The transitions between bands are smeared by 0.1 eV, and their lifetimes, which would smooth peaks and dips, are left out.", "A reflectance is a flat surface's at normal incidence, and the colour is that of its mirror reflection in daylight. They and ε are means over polarisations. The film is free-standing and has that mean ε, and the sunlight is AM1.5G. The sphere is far smaller than the wavelength, and a value for a range is a mean over photon energy.", "The lowest plasmon is taken as the first energy at which ε₁ rises through zero with an ε₂ under 2, or under 5 if that zero is sharp. The strongest peak of energy loss can lie far higher. Over 8 eV ε₁ often grazes zero, so the plasmon can be many eV wide, and another zero could have counted. Its energy hasn't been tested against measurement."], "caution": "The crystal's structure or ground state is in some doubt; see the notes after the results.", "values": {"unscreened_plasma_energy_of_free_electrons_eV": 4.18, "least_unscreened_plasma_energy_over_polarisations_eV": 3.95, "polarisation_of_plasmon_and_onset": "in the direction in which the crystal conducts best", "lowest_plasmon_eV": 19.95, "interband_onset_eV": null, "reflectance_percent": {"450 nm": 55, "550 nm": 62, "633 nm": 65, "650 nm": 66}, "permittivity_at_633_nm": {"ε1": -10, "ε2": 24}, "interband_ε2": {"0.5 eV": 106, "0.75 eV": 77, "1 eV": 56, "1.25 eV": 37, "1.5 eV": 32, "2 eV": 23, "3 eV": 13, "5 eV": 8.1}, "plasmonic_quality_−ε1/ε2_at_633_nm": 0.43, "colour_CIELAB": {"L*": 83, "a*": 0, "b*": 6, "C*": 6}, "sunlight_absorbed_by_an_opaque_piece_percent": 34, "daylight_through_a_10_nm_film_percent": 21, "width_of_hyperbolic_range_eV": 0.0, "absorption_of_a_small_sphere_in_water_um2_per_um3": {"400 to 700 nm": 16, "700 to 1350 nm": 3.7}, "mean_interband_ε2_from_800_to_2500_nm": 58}, "structure": {"cell": {"a": 9.167, "b": 3.965, "c": 5.61, "beta": 116.76}, "sites": [["Pt", "2a", 0, 0, 0], ["Pt", "4i", 0.3848, 0, 0.2189], ["Pt", "4i", 0.2902, 0, 0.6848], ["Si", "2c", 0, 0, 0.5]], "relaxed_in": "r²SCAN", "starting_structure": "a guess, made by putting other elements into a known structure and scaling its cell"}, "ground_state": {"method": "r²SCAN", "program": "dft", "energy_above_hull_meV_per_atom": 123, "magnetic_order": "none"}, "notes_on_the_results": {"notes": ["The free electrons' plasma energy is 4.18 eV (4.5 along b, 4.1 at 8° from a and 3.9 nearly perpendicular to the ab plane). The plasmon is given for light polarised in the direction in which the crystal conducts best. That polarisation's ε₁ first rises through zero at 4.45 eV, but with an ε₂ of 7.6 that is too damped to count as a plasmon. The lowest zero that is sharp, or has little loss, is the plasmon at 19.95 eV.", "For light polarised in the direction in which the crystal conducts best, the ε₂ of the transitions between bands is already over 1 at 0.3 eV, the lowest energy that is looked at, so no onset is given. A clear window, in which it stays under 1 just above the plasmon, is looked for only where the plasmon lies under 5 eV.", "At 633 nm, depending on the polarisation, the reflectance runs from 62 to 68%, a contrast of 6 points.", "The absorption of a small sphere of it in water has no strong, clear peak between 0.5 and 5 eV, but rises to 53 μm² per μm³ by 5 eV. The sphere's plasmon needs ε₁ near −3.5 and a small ε₂.", "From 4.91 eV to 6.20 eV, ε₁ is negative for one polarisation and positive for another, and that is the widest of several such stretches. But to count as hyperbolic it has to be larger in size than ε₂ in both, and no such range is 0.05 eV wide. Within that stretch it comes nearest at 5.40 eV, where ε is −0.66 + 7.7i at 20° from a and 0.64 + 7.6i at 47° from c.", "The remaining notes are on the crystal's structure and ground state.", "The crystal's relaxation moved far from the starting structure."]}, "run_times": {"this_property": ["r²SCAN single point with independent-particle optics (6 atoms, 720 k-points, 54 empty bands): 43 min on 4 vCPUs (AMD EPYC)."]}}